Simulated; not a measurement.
{"material": "amorphous TeO₂", "defect": "interstitial C", "method": "These results are calculated by density functional theory, in the hybrid HSE06 unless a key names another functional. The film is modelled by 6 periodic cells, with no surface, which were chosen from 8 for a low energy and a wide gap. First the learned potential PET-MAD-S 1.6 quenched them from the melt at about 50 K/ps, with springs to keep hot anions from pairing. r²SCAN then aged each by keeping whichever of over 100 local disturbances lowered it, and r²SCAN+rVV10 relaxed it to zero stress. Plain r²SCAN then relaxed its atoms once more. Each site is a random hollow of a cell. The film only relaxes about the defect, and isn't melted or annealed with it, so an impurity that was there during growth may be bonded otherwise. The search can move the defect by a bond or more, and to another place at each charge. Our plane-wave PAW DFT code relaxed each charge at fixed volume and spin, first in r²SCAN (500 eV) from distorted starts and from the neighbouring charges' structures, and then in HSE06 (450 eV) from the best of those, at Γ. Spin–orbit coupling and zero-point motion are left out. Charged cells have Kumagai and Oba's correction, and vertical levels that of Gake et al., both in our own code, with the film's dielectric constants from perturbation theory in r²SCAN, at Γ in one to three of its cells. A carrier that is trapped away from the defect gets a point charge of its own, even in a neutral cell. Where such a neutral has one pair and no spin, the defect's point charge is shifted by the dipole of the ions' moves. With a distant carrier the correction is rough, and can be off by more than the error stated below.", "known_error": "In our tests, mostly on vacancies, H and main-group guests in oxides and nitrides, a site's thermodynamic level in HSE06 moved by 0.05 eV in VASP at the same structures (root mean square), by 0.2 in a cell four times as large, and by 0.2 with 60% more starts, which moved a mean of six sites by 0.1. Most hardly moved, and a few by 1 eV or more. Those starts moved HSE06's vertical levels by 0.4 eV, and formation energies in both HSE06 and r²SCAN by 0.2, apart from two sites in Si₃N₄. Where we compared them, HSE06's gaps of such cells lay from about 1.5 eV under measured ones (SiO₂ and AlN) to about 1 over (Nb₂O₅), so whether a level near an edge is in a real film's gap isn't settled.", "check_against_measurements": "In HSE06, eleven vertical levels in amorphous oxides were 0.9 eV from measured absorption, photoemission and detrapping energies (root mean square), which misses our bar of 0.6, though an absorption also has the attraction that these leave out. The error in a change was 1.2 eV, against 2.1 for predicting none. HSE06's thermodynamic levels in two silicate glasses failed against redox potentials in melts: under 80% of pairs were in order, and changes were worse than predicting none. A melt compensates each charge and these cells don't, and the errors follow the defect's charge, by about 1 eV for each unit.", "definitions": "A level is the Fermi level at which two relaxed charges are equal in energy, whatever barrier lies between them. A vertical level keeps the atoms of its first charge, and has no attraction between electron and hole. Each method's edges are its own highest filled and lowest empty levels of the same cell with nothing added. They can be tail states, and they and the film's own traps can lie on the miscoordinated atoms that a fast quench leaves. U is the level at which a charge gains an electron less that at which it loses one. It is given only at sites where every carrier is on or beside the defect, and the spin on the C changes in both steps with no bond between anions made or broken, so its mean needn't be the difference of the mean levels. A carrier counts as spread if under about half of it lies in a sphere of 15 atoms' volume. So small a cell can't hold a shallow, hydrogen-like state. A state with no unpaired electron is spin-restricted. Each method has its own state of each charge, which is the lowest that it found before any correction, except that one with a spread carrier has to be 0.7 eV lower to count, and one with a carrier trapped elsewhere 0.5 eV. Charges that weren't tried can be lower, as the film itself can trap further carriers. A bond is any contact within 0.45 Å of the covalent radii's sum that no third atom bridges at over 80°. But two cations, or two anions, that have two N or O neighbours in common count as bonded only if they share a filled orbital near the gap. Formation energies have the Fermi level at the method's own valence edge, and exchange atoms with graphite. They leave out what the glass itself gained, where undoing the defect shows a gain. If the C held all the change, its formal valence would be the charge. An atom's spin or share is that in its Voronoi cell. Where a state lists contacts between the film's cations, two that have an N or O neighbour in common appear only if they share a filled orbital near the gap. A real bond can be missing from that list.", "charges_tried": ["+4", "+3", "+2", "+1", "0", "−1", "−2", "−3", "−4"], "site": "3 of 6", "place_angstrom": [1.64, 3.7, 7.0], "the_host_cells_atoms_by_number_of_bonds_in_r2scan": {"O": {"1": 4, "2": 59, "3": 5}, "Te": {"3": 6, "4": 21, "5": 7}}, "structure_before_relaxing_made_from_the_r2scan_host": {"lattice_angstrom": [[11.689, 0.413, 0.108], [0.408, 12.159, -0.186], [0.103, -0.189, 11.283]], "positions_angstrom": {"O1": [3.26, 4.94, 6.33], "O2": [4.18, 8.96, 10.59], "O3": [10.74, 4.18, 10.02], "O4": [5.55, 7.62, 1.23], "O5": [5.64, 3.93, 7.05], "O6": [0.35, 11.66, 9.03], "O7": [6.47, 4.13, 11.32], "O8": [8.82, 3.0, 3.57], "O9": [9.01, 12.42, 3.95], "O10": [1.46, 7.11, 0.15], "O11": [7.77, 5.45, 6.95], "O12": [10.88, 8.06, 4.29], "O13": [7.81, 9.71, 9.44], "O14": [1.95, 4.43, 10.61], "O15": [10.85, 7.01, 6.99], "O16": [8.89, 3.19, 0.95], "O17": [8.99, 0.51, 8.38], "O18": [0.44, 1.87, 5.2], "O19": [8.43, 5.95, 0.67], "O20": [6.99, 1.53, 10.5], "O21": [9.34, 10.75, 6.12], "O22": [8.94, 6.04, 4.64], "O23": [3.32, 7.07, 8.17], "O24": [5.22, 1.36, 7.02], "O25": [9.99, 0.0, 0.33], "O26": [1.69, 9.09, 3.88], "O27": [10.62, 7.76, 0.66], "O28": [4.15, 11.23, 5.41], "O29": [8.18, 9.56, 4.22], "O30": [6.61, 2.47, 1.99], "O31": [1.73, 1.72, 9.94], "O32": [3.09, 8.32, 1.69], "O33": [6.19, 5.41, 9.15], "O34": [1.6, 1.04, 2.68], "O35": [4.72, 3.92, 3.41], "O36": [8.31, 3.49, 9.14], "O37": [-0.43, -0.4, 6.59], "O38": [5.25, 12.32, 0.53], "O39": [4.53, 6.67, 3.9], "O40": [9.64, 10.31, 2.04], "O41": [8.12, 8.68, 0.53], "O42": [9.12, 7.38, 9.28], "O43": [6.41, 10.2, 6.38], "O44": [9.87, 3.98, 5.93], "O45": [3.16, 2.78, 8.02], "O46": [11.67, 6.57, 9.51], "O47": [6.04, 2.11, 4.54], "O48": [1.32, 6.47, 2.78], "O49": [2.12, 3.72, 2.27], "O50": [3.59, 11.19, 2.5], "O51": [4.33, 10.13, 8.07], "O52": [3.75, 5.55, 1.47], "O53": [4.48, 1.19, 9.74], "O54": [6.17, 12.07, 3.06], "O55": [6.7, 7.77, 7.94], "O56": [3.46, 1.34, 4.48], "O57": [1.02, 9.96, -0.29], "O58": [2.28, 9.59, 6.5], "O59": [5.37, 9.34, 3.53], "O60": [10.89, 2.61, 7.91], "O61": [13.44, 7.4, 5.84], "O62": [10.43, 5.86, 2.52], "O63": [10.73, 1.4, 2.59], "O64": [6.58, 7.69, 5.28], "O65": [7.82, 2.35, 6.4], "O66": [0.48, 2.58, 0.81], "O67": [7.73, 11.53, 0.38], "O68": [3.0, 11.38, 9.91], "Te69": [7.51, 4.32, 1.57], "Te70": [2.09, 5.96, 7.38], "Te71": [4.98, 1.97, 2.93], "Te72": [4.38, 9.57, 6.23], "Te73": [6.7, 0.92, 5.91], "Te74": [9.26, 10.42, 0.15], "Te75": [0.16, 5.71, -0.1], "Te76": [0.6, 11.78, -0.38], "Te77": [10.84, 6.19, 4.36], "Te78": [8.11, 4.29, 5.34], "Te79": [9.74, 10.68, 4.1], "Te80": [10.57, 11.31, 7.82], "Te81": [9.13, 7.36, 1.74], "Te82": [5.95, 5.99, 7.35], "Te83": [7.79, 8.96, 6.11], "Te84": [2.77, 12.04, 4.05], "Te85": [2.89, 9.55, 9.37], "Te86": [10.13, 6.02, 8.36], "Te87": [2.26, 3.03, 0.23], "Te88": [6.46, 3.32, 9.58], "Te89": [9.98, 2.54, 9.64], "Te90": [4.12, 3.04, 6.4], "Te91": [8.81, 1.54, 2.38], "Te92": [10.5, 1.92, 6.14], "Te93": [3.95, 7.2, 0.35], "Te94": [7.35, 7.98, 9.83], "Te95": [6.05, 7.59, 3.32], "Te96": [1.2, 8.15, 1.98], "Te97": [6.43, 12.06, 10.26], "Te98": [5.39, 10.77, 1.97], "Te99": [0.35, 2.43, 2.8], "Te100": [0.9, 8.7, 5.53], "Te101": [2.93, 0.85, 8.75], "Te102": [3.2, 5.15, 3.25], "C103": [1.64, 3.7, 7.0]}}, "gap_in_hse06_ev": 3.94, "gap_in_r2scan_ev": 3.1, "levels": [{"charges": "+4/+3", "above_valence_edge_in_hse06_ev": 2.68, "below_conduction_edge_in_hse06_ev": 1.26, "above_valence_edge_in_r2scan_ev": 2.01, "notes_on_hse06": ["Here the spin changes on the atoms beside the C, and hardly on the C itself."]}, {"charges": "+3/+2", "above_valence_edge_in_hse06_ev": 1.1, "below_conduction_edge_in_hse06_ev": 2.84, "above_valence_edge_in_r2scan_ev": 0.64, "notes_on_hse06": ["Here the spin changes on the atoms beside the C, and hardly on the C itself."]}, {"charges": "+2/+1", "above_valence_edge_in_hse06_ev": 2.28, "below_conduction_edge_in_hse06_ev": 1.66, "above_valence_edge_in_r2scan_ev": 1.67, "notes_on_hse06": ["Here a carrier lies mainly on the film's atoms beyond the defect's first neighbours at charge +1, in a trap that the film has anyway or that the defect made."]}, {"charges": "+1/0", "above_valence_edge_in_hse06_ev": 2.07, "below_conduction_edge_in_hse06_ev": 1.88, "above_valence_edge_in_r2scan_ev": 1.58, "notes_on_hse06": ["Here a carrier lies mainly on the film's atoms beyond the defect's first neighbours at charge +1 and 0, in a trap that the film has anyway or that the defect made."]}, {"charges": "0/−1", "above_valence_edge_in_hse06_ev": 3.12, "below_conduction_edge_in_hse06_ev": 0.82, "notes_on_hse06": ["Here a carrier lies mainly on the film's atoms beyond the defect's first neighbours at charge 0 and −1, in a trap that the film has anyway or that the defect made."]}, {"charges": "−1/−2", "above_valence_edge_in_hse06_ev": null, "below_conduction_edge_in_hse06_ev": null, "notes_on_hse06": ["Here there is no value, as our model of point charges can't reliably place the carriers of charge −2."]}, {"charges": "−2/−3", "above_valence_edge_in_hse06_ev": null, "below_conduction_edge_in_hse06_ev": null, "above_valence_edge_in_r2scan_ev": 2.3, "notes_on_hse06": ["Here there is no value, as our model of point charges can't reliably place the carriers of charge −2."]}, {"charges": "−3/−4", "above_valence_edge_in_hse06_ev": null, "below_conduction_edge_in_hse06_ev": null, "above_valence_edge_in_r2scan_ev": 2.04, "notes_on_hse06": ["Here there is no value, as our model of point charges can't reliably place the carriers of charge −4."]}, {"charges": "+4/+2", "above_valence_edge_in_hse06_ev": 1.89, "below_conduction_edge_in_hse06_ev": 2.05, "above_valence_edge_in_r2scan_ev": 1.33}, {"charges": "+2/0", "above_valence_edge_in_hse06_ev": 2.17, "below_conduction_edge_in_hse06_ev": 1.77, "above_valence_edge_in_r2scan_ev": 1.63, "notes_on_hse06": ["Here a carrier lies mainly on the film's atoms beyond the defect's first neighbours at charge 0, in a trap that the film has anyway or that the defect made."]}, {"charges": "0/−2", "above_valence_edge_in_hse06_ev": null, "below_conduction_edge_in_hse06_ev": null, "above_valence_edge_in_r2scan_ev": 2.14, "notes_on_hse06": ["Here there is no value, as our model of point charges can't reliably place the carriers of charge −2."]}, {"charges": "−2/−4", "above_valence_edge_in_hse06_ev": null, "below_conduction_edge_in_hse06_ev": null, "above_valence_edge_in_r2scan_ev": 2.17, "notes_on_hse06": ["Here there is no value, as our model of point charges can't reliably place the carriers of charge −2 and −4."]}, {"charges": "0/−4", "above_valence_edge_in_hse06_ev": null, "below_conduction_edge_in_hse06_ev": null, "above_valence_edge_in_r2scan_ev": 2.16, "notes_on_hse06": ["Here there is no value, as our model of point charges can't reliably place the carriers of charge −4."]}], "vertical_levels": [{"from_charge": "+3", "to_charge": "+4", "above_valence_edge_in_hse06_ev": -0.05, "below_conduction_edge_in_hse06_ev": 3.99, "notes_on_hse06": ["Here it lies within the valence band."]}, {"from_charge": "+3", "to_charge": "+2", "above_valence_edge_in_hse06_ev": 2.3, "below_conduction_edge_in_hse06_ev": 1.64}, {"from_charge": "+2", "to_charge": "+3", "above_valence_edge_in_hse06_ev": 0.13, "below_conduction_edge_in_hse06_ev": 3.81}], "states_in_hse06": [{"charge": "+4", "unpaired_electrons": 0, "lowest_of_the_charges_tried_at_fermi_levels": "unknown, as one charge has no reliable energy", "formation_energy_in_r2scan_ev": -5.51, "correction_included_in_hse06_ev": 0.76, "bonds_of_the_added_C": "O at 1.25, O at 1.25, O at 1.35 Å", "other_minima": [{"uncorrected_energy_over_this_in_hse06_ev": 0.44, "unpaired_electrons": 0}], "unpaired_electrons_tried_in_either_method": [0], "starts": {"HSE06": 2, "r²SCAN": 14}, "largest_force_ev_per_angstrom": 0.023, "relaxed_positions_of_atoms_that_moved_over_0.15_angstrom": {"O1": [1.37, 3.8, 4.84], "O2": [4.17, 9.3, 10.85], "O3": [10.72, 4.51, 9.87], "O4": [5.48, 7.78, 1.32], "O5": [3.35, 4.52, 7.57], "O6": [0.33, 11.07, 8.75], "O7": [6.53, 3.99, 11.21], "O8": [8.72, 3.1, 2.99], "O9": [8.72, 12.32, 4.01], "O10": [1.45, 7.2, 0.44], "O11": [7.62, 5.07, 6.87], "O12": [10.7, 8.46, 4.11], "O13": [7.91, 9.43, 9.51], "O14": [1.96, 4.66, 10.46], "O15": [10.69, 8.13, 7.57], "O16": [8.79, 3.01, 0.56], "O17": [9.52, 0.53, 7.87], "O18": [0.34, 1.83, 5.05], "O19": [8.68, 5.7, 0.85], "O20": [7.09, 1.28, 10.38], "O21": [9.13, 10.65, 6.09], "O22": [9.31, 6.42, 5.27], "O23": [4.18, 7.04, 8.25], "O24": [4.41, 2.07, 7.36], "O25": [9.88, -0.16, 0.08], "O26": [1.63, 9.4, 4.01], "O27": [10.65, 7.72, 0.93], "O30": [6.57, 2.3, 1.77], "O31": [2.14, 2.08, 9.43], "O32": [3.04, 8.42, 1.91], "O33": [6.05, 5.11, 9.0], "O35": [4.85, 3.94, 3.15], "O37": [-0.43, -1.74, 6.37], "O41": [8.12, 8.43, 0.56], "O42": [8.95, 6.81, 9.56], "O44": [9.69, 3.73, 5.56], "O45": [1.83, 2.48, 6.55], "O46": [11.71, 6.93, 9.72], "O48": [1.14, 6.76, 3.09], "O49": [2.28, 3.72, 1.98], "O50": [3.67, 11.3, 2.65], "O51": [4.4, 10.32, 8.17], "O52": [3.74, 5.69, 1.37], "O53": [4.62, 0.98, 9.68], "O55": [6.81, 7.52, 7.94], "O56": [3.47, 1.52, 4.63], "O57": [1.21, 10.15, -0.27], "O58": [2.41, 9.64, 6.69], "O60": [10.52, 2.89, 7.73], "O61": [14.04, 7.18, 6.21], "O62": [10.42, 5.86, 2.91], "O63": [10.85, 1.54, 2.06], "O65": [7.84, 1.88, 6.31], "O66": [0.82, 2.5, 0.45], "O67": [7.72, 11.3, 0.42], "O68": [2.87, 11.59, 9.81], "Te69": [7.5, 4.14, 1.57], "Te70": [2.54, 6.22, 7.83], "Te72": [4.47, 9.68, 6.35], "Te73": [6.78, 0.57, 5.29], "Te74": [9.21, 10.19, 0.15], "Te75": [0.19, 5.83, 0.0], "Te76": [0.43, 11.8, -0.73], "Te77": [11.17, 6.65, 4.42], "Te78": [8.28, 4.85, 5.14], "Te79": [9.69, 10.51, 4.03], "Te80": [10.4, 10.88, 7.74], "Te81": [9.11, 7.21, 1.87], "Te85": [2.93, 9.7, 9.54], "Te86": [10.39, 6.52, 8.36], "Te87": [2.49, 3.23, -0.15], "Te88": [6.51, 3.09, 9.56], "Te89": [10.06, 2.84, 9.61], "Te90": [3.61, 3.18, 6.15], "Te91": [8.98, 1.56, 1.9], "Te92": [9.79, 1.85, 6.31], "Te93": [3.86, 7.44, 0.46], "Te94": [7.34, 7.75, 9.93], "Te96": [1.15, 8.41, 2.17], "Te97": [6.44, 11.88, 10.33], "Te99": [0.57, 2.53, 2.41], "Te100": [1.06, 8.81, 5.72], "Te101": [3.15, 0.73, 8.57], "Te102": [3.34, 5.12, 3.1], "C103": [1.11, 2.73, 5.44]}}, {"charge": "+3", "unpaired_electrons": 1, "carriers": "on or beside the defect", "lowest_of_the_charges_tried_at_fermi_levels": "unknown, as one charge has no reliable energy", "formation_energy_in_r2scan_ev": -3.5, "correction_included_in_hse06_ev": 0.5, "bonds_of_the_added_C": "O at 1.25, O at 1.26, O at 1.32 Å", "atoms_with_most_spin": [{"atom": "Te90", "spin": 0.49, "from_the_added_atom_angstrom": 2.8, "bonds": "O at 2.00, O at 2.06, O at 2.14, O at 2.18 Å"}], "other_minima": [{"uncorrected_energy_over_this_in_hse06_ev": -0.22, "unpaired_electrons": 1, "carriers": "some trapped elsewhere in the film"}], "unpaired_electrons_tried_in_either_method": [1], "starts": {"HSE06": 2, "r²SCAN": 28}, "largest_force_ev_per_angstrom": 0.049, "relaxed_positions_of_atoms_that_moved_over_0.15_angstrom": {"O1": [1.15, 3.62, 4.45], "O2": [4.07, 9.26, 10.82], "O3": [10.58, 4.59, 10.01], "O4": [5.43, 7.73, 1.31], "O5": [3.89, 4.26, 7.79], "O6": [0.34, 11.15, 8.58], "O8": [8.82, 2.9, 3.1], "O9": [9.13, 12.43, 3.81], "O10": [1.44, 7.2, 0.43], "O11": [7.87, 5.34, 6.98], "O12": [10.84, 8.33, 4.05], "O13": [7.82, 9.49, 9.6], "O14": [1.92, 4.56, 10.49], "O15": [10.7, 8.08, 7.5], "O16": [8.88, 3.12, 0.57], "O17": [9.45, 0.51, 7.74], "O18": [0.63, 1.71, 5.45], "O19": [8.48, 5.83, 0.85], "O20": [7.02, 1.38, 10.38], "O21": [9.17, 10.69, 5.99], "O22": [9.22, 6.42, 4.94], "O23": [4.17, 6.88, 8.27], "O24": [5.52, 1.82, 7.0], "O25": [9.8, -0.18, -0.17], "O26": [1.66, 9.28, 4.05], "O27": [10.6, 7.74, 0.82], "O28": [4.11, 11.31, 5.54], "O30": [6.63, 2.22, 1.8], "O31": [2.01, 2.02, 9.47], "O32": [3.03, 8.4, 1.92], "O33": [6.25, 5.26, 9.12], "O34": [1.71, 1.17, 2.78], "O35": [4.82, 3.89, 3.02], "O37": [-0.4, -1.89, 6.31], "O41": [8.06, 8.53, 0.65], "O42": [9.0, 7.0, 9.58], "O44": [9.95, 3.92, 5.65], "O45": [1.82, 3.24, 6.52], "O46": [11.76, 6.88, 9.67], "O47": [6.11, 2.21, 4.44], "O48": [1.24, 6.64, 3.09], "O49": [2.06, 3.74, 1.96], "O50": [3.62, 11.32, 2.67], "O51": [4.35, 10.35, 8.15], "O52": [3.65, 5.65, 1.39], "O53": [4.56, 1.06, 9.56], "O56": [3.42, 1.47, 4.73], "O57": [1.13, 10.14, -0.42], "O58": [2.43, 9.4, 6.71], "O60": [10.51, 2.92, 7.94], "O61": [14.1, 6.7, 6.27], "O62": [10.5, 5.81, 2.72], "O63": [10.88, 1.21, 2.27], "O65": [8.03, 2.3, 6.29], "O66": [0.71, 2.36, 0.47], "O67": [7.68, 11.35, 0.39], "O68": [2.84, 11.56, 9.77], "Te69": [7.6, 4.04, 1.62], "Te70": [2.66, 5.79, 7.88], "Te71": [5.1, 1.87, 2.81], "Te72": [4.49, 9.68, 6.35], "Te73": [6.7, 1.01, 5.78], "Te74": [9.14, 10.18, 0.08], "Te75": [0.16, 5.84, -0.01], "Te76": [0.34, 11.81, -0.85], "Te77": [11.18, 6.5, 4.32], "Te78": [8.34, 4.79, 5.27], "Te79": [9.76, 10.59, 3.94], "Te80": [10.39, 10.88, 7.65], "Te81": [9.11, 7.25, 1.87], "Te84": [2.72, 12.16, 4.15], "Te85": [2.85, 9.64, 9.5], "Te86": [10.37, 6.5, 8.36], "Te87": [2.39, 3.15, -0.04], "Te89": [9.91, 2.91, 9.88], "Te90": [3.85, 2.94, 6.29], "Te91": [9.0, 1.25, 2.23], "Te92": [9.99, 2.01, 6.41], "Te93": [3.78, 7.37, 0.47], "Te94": [7.3, 7.76, 9.97], "Te96": [1.15, 8.33, 2.25], "Te99": [0.44, 2.48, 2.43], "Te100": [1.06, 8.65, 5.73], "Te101": [3.03, 0.68, 8.63], "Te102": [3.34, 5.06, 3.15], "C103": [1.16, 2.86, 5.44]}}, {"charge": "+2", "unpaired_electrons": 0, "carriers": "on or beside the defect", "lowest_of_the_charges_tried_at_fermi_levels": "unknown, as one charge has no reliable energy", "formation_energy_in_r2scan_ev": -2.86, "correction_included_in_hse06_ev": 0.23, "bonds_of_the_added_C": "O at 1.26, O at 1.28, O at 1.30 Å", "shortest_new_or_shortened_unbridged_contacts_between_the_films_cations": ["Te90–Te101 at 3.04 Å"], "unpaired_electrons_tried_in_either_method": [0, 2], "starts": {"HSE06": 1, "r²SCAN": 29}, "largest_force_ev_per_angstrom": 0.041, "relaxed_positions_of_atoms_that_moved_over_0.15_angstrom": {"O1": [1.16, 3.67, 4.4], "O2": [4.09, 9.23, 10.84], "O3": [10.54, 4.59, 10.02], "O4": [5.44, 7.72, 1.29], "O5": [3.89, 4.35, 7.89], "O6": [0.35, 11.18, 8.58], "O8": [8.84, 2.9, 3.07], "O9": [9.15, 12.44, 3.81], "O10": [1.44, 7.19, 0.42], "O11": [7.88, 5.31, 6.95], "O12": [10.85, 8.34, 4.03], "O13": [7.83, 9.49, 9.54], "O14": [1.91, 4.55, 10.47], "O15": [10.72, 8.06, 7.49], "O16": [8.87, 3.11, 0.53], "O17": [9.48, 0.54, 7.66], "O18": [0.75, 1.8, 5.52], "O19": [8.48, 5.83, 0.83], "O20": [6.94, 1.37, 10.35], "O21": [9.2, 10.67, 5.96], "O22": [9.23, 6.44, 4.94], "O23": [4.2, 6.93, 8.27], "O24": [5.72, 1.9, 7.08], "O25": [9.81, -0.16, -0.18], "O26": [1.69, 9.27, 4.04], "O27": [10.61, 7.74, 0.81], "O28": [4.13, 11.31, 5.6], "O29": [8.16, 9.53, 4.07], "O30": [6.62, 2.22, 1.8], "O31": [1.92, 2.0, 9.44], "O32": [3.04, 8.39, 1.91], "O33": [6.29, 5.27, 9.1], "O34": [1.72, 1.18, 2.79], "O35": [4.86, 3.91, 3.04], "O36": [8.2, 3.36, 9.12], "O37": [-0.36, -1.87, 6.29], "O41": [8.06, 8.53, 0.61], "O42": [9.01, 7.0, 9.56], "O44": [10.03, 3.97, 5.61], "O45": [1.77, 3.5, 6.52], "O46": [11.77, 6.87, 9.66], "O47": [6.17, 2.22, 4.44], "O48": [1.24, 6.65, 3.08], "O49": [2.08, 3.73, 1.94], "O50": [3.62, 11.3, 2.68], "O51": [4.41, 10.24, 8.18], "O52": [3.67, 5.65, 1.4], "O53": [4.5, 1.04, 9.45], "O56": [3.51, 1.45, 4.7], "O57": [1.08, 10.09, -0.42], "O58": [2.45, 9.41, 6.72], "O60": [10.53, 2.96, 7.93], "O61": [14.22, 6.82, 6.21], "O62": [10.5, 5.82, 2.72], "O63": [10.9, 1.21, 2.3], "O65": [8.15, 2.36, 6.19], "O66": [0.7, 2.36, 0.46], "O67": [7.64, 11.36, 0.33], "O68": [2.85, 11.52, 9.8], "Te69": [7.59, 4.01, 1.61], "Te70": [2.68, 5.87, 7.83], "Te71": [5.1, 1.89, 2.86], "Te72": [4.52, 9.66, 6.36], "Te73": [6.79, 1.07, 5.81], "Te74": [9.12, 10.23, 0.04], "Te76": [0.38, 11.78, -0.84], "Te77": [11.17, 6.51, 4.32], "Te78": [8.38, 4.78, 5.24], "Te79": [9.77, 10.59, 3.92], "Te80": [10.42, 10.91, 7.62], "Te83": [7.84, 8.96, 5.95], "Te84": [2.77, 12.19, 4.16], "Te86": [10.38, 6.49, 8.35], "Te87": [2.37, 3.12, -0.1], "Te89": [9.89, 2.9, 9.87], "Te90": [3.83, 2.84, 6.54], "Te91": [9.03, 1.23, 2.22], "Te92": [10.11, 2.06, 6.37], "Te93": [3.8, 7.37, 0.46], "Te94": [7.31, 7.77, 9.93], "Te96": [1.16, 8.33, 2.24], "Te97": [6.33, 11.95, 10.27], "Te99": [0.48, 2.52, 2.44], "Te100": [1.09, 8.65, 5.72], "Te101": [2.93, 0.71, 8.51], "Te102": [3.37, 5.07, 3.16], "C103": [1.2, 3.0, 5.47]}}, {"charge": "+1", "unpaired_electrons": 1, "carriers": "some trapped elsewhere in the film", "lowest_of_the_charges_tried_at_fermi_levels": "unknown, as one charge has no reliable energy", "formation_energy_in_r2scan_ev": -1.18, "correction_included_in_hse06_ev": 0.06, "bonds_of_the_added_C": "O at 1.27, O at 1.28, O at 1.29 Å", "shortest_new_or_shortened_unbridged_contacts_between_the_films_cations": ["Te90–Te101 at 3.16 Å"], "atoms_with_most_spin": [{"atom": "Te90", "spin": 0.66, "from_the_added_atom_angstrom": 3.8, "bonds": "O at 2.13, O at 2.14, Te at 3.16 Å"}], "other_minima": [{"uncorrected_energy_over_this_in_hse06_ev": 0.2, "unpaired_electrons": 1}], "unpaired_electrons_tried_in_either_method": [1], "starts": {"HSE06": 3, "r²SCAN": 32}, "largest_force_ev_per_angstrom": 0.028, "relaxed_positions_of_atoms_that_moved_over_0.15_angstrom": {"O1": [1.26, 3.78, 4.57], "O2": [4.04, 9.16, 10.75], "O3": [10.52, 4.46, 10.22], "O4": [5.44, 7.72, 1.29], "O5": [3.49, 4.76, 6.42], "O6": [0.32, 11.58, 8.62], "O7": [6.34, 4.06, 11.45], "O8": [8.77, 2.93, 3.14], "O9": [9.24, 12.41, 3.81], "O10": [1.46, 7.21, 0.32], "O11": [7.94, 5.4, 7.04], "O12": [10.83, 8.29, 3.99], "O13": [7.76, 9.5, 9.56], "O14": [2.01, 4.53, 10.51], "O15": [10.81, 7.53, 7.19], "O16": [8.76, 3.11, 0.62], "O17": [9.29, 0.57, 7.66], "O18": [0.69, 2.23, 6.04], "O19": [8.38, 5.85, 0.81], "O21": [9.31, 10.57, 5.95], "O22": [9.12, 6.38, 4.79], "O23": [3.97, 6.92, 7.86], "O24": [5.73, 1.21, 7.12], "O25": [9.87, -0.12, -0.1], "O26": [1.68, 9.22, 3.98], "O28": [4.28, 11.32, 5.51], "O30": [6.56, 2.28, 1.89], "O31": [1.92, 1.98, 9.55], "O32": [3.04, 8.35, 1.88], "O33": [5.87, 5.27, 9.08], "O34": [1.66, 1.16, 2.91], "O35": [4.81, 3.88, 3.28], "O36": [8.07, 3.57, 9.27], "O37": [-0.29, -1.34, 6.25], "O42": [9.04, 7.13, 9.4], "O43": [6.57, 10.2, 6.37], "O44": [9.95, 3.99, 5.62], "O45": [0.86, 4.36, 6.68], "O46": [11.75, 6.7, 9.57], "O47": [6.2, 2.08, 4.51], "O48": [1.18, 6.58, 2.95], "O49": [2.15, 3.71, 2.06], "O50": [3.59, 11.31, 2.71], "O51": [4.44, 10.27, 8.13], "O53": [4.49, 1.09, 9.61], "O55": [6.59, 7.68, 8.0], "O56": [3.62, 1.49, 4.68], "O57": [1.07, 10.08, -0.6], "O58": [2.46, 9.62, 6.6], "O60": [10.31, 3.03, 8.03], "O61": [13.74, 7.41, 5.86], "O63": [10.87, 1.34, 2.31], "O65": [8.1, 2.34, 6.22], "O66": [0.7, 2.43, 0.59], "O68": [2.88, 11.52, 9.71], "Te69": [7.5, 4.02, 1.71], "Te70": [2.31, 5.92, 7.27], "Te72": [4.56, 9.66, 6.33], "Te73": [6.94, 0.85, 5.77], "Te74": [9.12, 10.21, 0.03], "Te76": [0.41, 11.85, -0.77], "Te77": [11.09, 6.46, 4.28], "Te78": [8.25, 4.77, 5.34], "Te79": [9.83, 10.54, 3.9], "Te80": [10.56, 11.09, 7.57], "Te82": [5.71, 6.09, 7.4], "Te83": [7.89, 8.92, 5.96], "Te84": [2.88, 12.22, 4.27], "Te86": [10.32, 6.18, 8.3], "Te87": [2.39, 3.12, 0.0], "Te88": [6.29, 3.26, 9.76], "Te89": [9.73, 2.86, 9.96], "Te90": [4.51, 2.94, 6.86], "Te91": [9.0, 1.29, 2.24], "Te92": [10.1, 2.14, 6.43], "Te93": [3.81, 7.29, 0.46], "Te94": [7.32, 7.75, 9.9], "Te96": [1.15, 8.28, 2.19], "Te99": [0.51, 2.56, 2.56], "Te100": [1.05, 8.81, 5.71], "Te101": [2.99, 0.77, 8.58], "Te102": [3.34, 5.09, 3.25], "C103": [0.95, 3.45, 5.76]}}, {"charge": "0", "unpaired_electrons": 0, "carriers": "some trapped elsewhere in the film", "lowest_of_the_charges_tried_at_fermi_levels": "unknown, as one charge has no reliable energy", "formation_energy_in_r2scan_ev": 0.4, "correction_included_in_hse06_ev": 0.19, "bonds_of_the_added_C": "O at 1.27, O at 1.29, O at 1.29 Å", "shortest_new_or_shortened_unbridged_contacts_between_the_films_cations": ["Te90–Te101 at 3.09 Å", "Te82–Te90 at 3.14 Å"], "trapped_pairs": [{"what": "a pair of electrons", "mainly_on": [{"atom": "Te90", "share": 0.46, "from_the_added_atom_angstrom": 3.8, "bonds": "O at 2.13, O at 2.25, Te at 3.09, Te at 3.14 Å"}, {"atom": "Te101", "share": 0.12, "from_the_added_atom_angstrom": 4.3, "bonds": "O at 1.85, O at 1.88, O at 2.07, Te at 3.09 Å"}]}, {"what": "a pair of electrons", "mainly_on": [{"atom": "Te90", "share": 0.54, "from_the_added_atom_angstrom": 3.8, "bonds": "O at 2.13, O at 2.25, Te at 3.09, Te at 3.14 Å"}]}], "other_minima": [{"uncorrected_energy_over_this_in_hse06_ev": 0.69, "unpaired_electrons": 0, "carriers": "on or beside the defect"}], "unpaired_electrons_tried_in_either_method": [0, 2], "starts": {"HSE06": 2, "r²SCAN": 35}, "largest_force_ev_per_angstrom": 0.033, "relaxed_positions_of_atoms_that_moved_over_0.15_angstrom": {"O1": [1.19, 3.78, 4.55], "O2": [4.02, 9.2, 10.75], "O3": [10.51, 4.47, 10.22], "O4": [5.39, 7.71, 1.27], "O5": [3.37, 4.83, 6.24], "O6": [0.23, 11.65, 8.57], "O7": [6.35, 4.07, 11.55], "O8": [8.83, 2.9, 3.19], "O9": [9.22, 12.4, 3.85], "O10": [1.41, 7.21, 0.35], "O11": [7.89, 5.34, 7.04], "O12": [10.8, 8.3, 4.01], "O13": [7.81, 9.51, 9.53], "O15": [10.76, 7.56, 7.24], "O16": [8.79, 3.13, 0.66], "O17": [9.17, 0.57, 7.63], "O18": [0.63, 2.24, 6.03], "O19": [8.36, 5.88, 0.84], "O21": [9.25, 10.54, 5.96], "O22": [9.11, 6.37, 4.84], "O23": [3.95, 6.78, 8.0], "O24": [5.81, 1.37, 7.31], "O25": [9.86, -0.12, -0.13], "O26": [1.64, 9.25, 3.99], "O28": [4.32, 11.3, 5.47], "O29": [8.19, 9.48, 4.07], "O30": [6.62, 2.29, 1.96], "O31": [1.9, 2.02, 9.53], "O32": [2.99, 8.37, 1.88], "O33": [6.06, 5.36, 9.24], "O34": [1.65, 1.12, 2.86], "O35": [4.79, 3.89, 3.27], "O36": [8.06, 3.57, 9.31], "O37": [-0.37, -1.3, 6.24], "O42": [8.98, 7.07, 9.44], "O44": [9.96, 4.01, 5.64], "O45": [0.79, 4.37, 6.66], "O46": [11.71, 6.72, 9.61], "O47": [6.19, 2.07, 4.55], "O48": [1.16, 6.6, 2.99], "O49": [2.11, 3.69, 2.04], "O50": [3.61, 11.26, 2.63], "O51": [4.48, 10.21, 8.11], "O55": [6.59, 7.65, 8.0], "O56": [3.61, 1.42, 4.59], "O57": [1.03, 10.1, -0.68], "O58": [2.43, 9.74, 6.58], "O60": [10.31, 3.01, 8.06], "O61": [13.76, 7.53, 5.94], "O62": [10.43, 5.8, 2.66], "O63": [10.86, 1.28, 2.32], "O65": [8.11, 2.42, 6.22], "O66": [0.67, 2.41, 0.56], "O67": [7.66, 11.39, 0.33], "O68": [2.84, 11.55, 9.59], "Te69": [7.53, 4.03, 1.76], "Te70": [2.3, 5.93, 7.28], "Te71": [5.04, 1.86, 3.03], "Te72": [4.56, 9.64, 6.3], "Te73": [6.91, 0.93, 5.91], "Te74": [9.12, 10.21, 0.05], "Te76": [0.39, 11.87, -0.83], "Te77": [11.07, 6.46, 4.31], "Te78": [8.24, 4.74, 5.34], "Te79": [9.81, 10.54, 3.93], "Te80": [10.49, 11.11, 7.57], "Te82": [5.71, 5.97, 7.48], "Te83": [7.87, 8.87, 5.93], "Te84": [2.9, 12.15, 4.2], "Te86": [10.29, 6.2, 8.33], "Te87": [2.36, 3.13, 0.01], "Te88": [6.26, 3.32, 9.83], "Te89": [9.71, 2.86, 9.99], "Te90": [4.48, 3.14, 6.91], "Te91": [8.99, 1.26, 2.29], "Te92": [10.11, 2.17, 6.43], "Te93": [3.75, 7.31, 0.46], "Te94": [7.27, 7.78, 9.86], "Te96": [1.11, 8.29, 2.21], "Te99": [0.48, 2.51, 2.54], "Te100": [1.02, 8.88, 5.74], "Te101": [3.05, 0.93, 8.53], "C103": [0.89, 3.47, 5.74]}}, {"charge": "−1", "unpaired_electrons": 1, "carriers": "some trapped elsewhere in the film", "lowest_of_the_charges_tried_at_fermi_levels": "unknown, as one charge has no reliable energy", "correction_included_in_hse06_ev": 0.27, "bonds_of_the_added_C": "O at 1.25, O at 1.26, O at 1.33 Å", "shortest_new_or_shortened_unbridged_contacts_between_the_films_cations": ["Te88–Te90 at 3.11 Å"], "atoms_with_most_spin": [{"atom": "Te70", "spin": 0.64, "from_the_added_atom_angstrom": 3.5, "bonds": "O at 1.91, O at 1.92 Å"}], "trapped_pairs": [{"what": "a pair of electrons", "mainly_on": [{"atom": "Te90", "share": 0.55, "from_the_added_atom_angstrom": 4.0, "bonds": "O at 2.14, O at 2.29, Te at 3.11 Å"}]}, {"what": "a pair of electrons", "mainly_on": [{"atom": "Te90", "share": 0.49, "from_the_added_atom_angstrom": 4.0, "bonds": "O at 2.14, O at 2.29, Te at 3.11 Å"}, {"atom": "Te88", "share": 0.13, "from_the_added_atom_angstrom": 6.6, "bonds": "O at 1.91, O at 2.00, O at 2.09, O at 2.17, Te at 3.11 Å"}]}], "other_minima": [{"uncorrected_energy_over_this_in_hse06_ev": 0.16, "unpaired_electrons": 1}], "unpaired_electrons_tried_in_either_method": [1, 3], "starts": {"HSE06": 2, "r²SCAN": 33}, "largest_force_ev_per_angstrom": 0.042, "relaxed_positions_of_atoms_that_moved_over_0.15_angstrom": {"O1": [0.61, 1.71, 4.76], "O2": [4.35, 9.06, 10.57], "O3": [10.29, 4.36, 10.39], "O4": [5.42, 7.7, 1.28], "O5": [3.49, 5.03, 7.4], "O6": [0.35, 11.33, 8.77], "O7": [6.19, 4.3, 11.77], "O9": [9.23, 12.37, 3.98], "O10": [1.35, 7.14, 0.26], "O11": [8.05, 5.59, 7.17], "O12": [10.79, 8.17, 4.17], "O16": [8.69, 3.29, 0.91], "O17": [9.34, 0.44, 7.84], "O18": [0.59, 2.46, 6.83], "O19": [8.19, 6.03, 0.83], "O20": [6.79, 1.63, 10.46], "O21": [9.3, 10.51, 5.99], "O22": [9.03, 6.23, 4.72], "O23": [3.88, 7.5, 8.24], "O24": [5.6, 1.15, 7.21], "O25": [9.86, 0.07, 0.02], "O29": [8.23, 9.47, 4.08], "O31": [1.82, 1.81, 9.68], "O32": [2.95, 8.38, 1.74], "O33": [5.57, 5.52, 9.38], "O34": [1.71, 1.0, 2.52], "O36": [7.71, 3.83, 9.51], "O37": [-0.27, -1.44, 6.33], "O40": [9.68, 10.47, 1.98], "O43": [6.56, 10.16, 6.25], "O45": [1.46, 3.72, 5.2], "O48": [1.09, 6.5, 2.84], "O51": [4.51, 10.21, 7.95], "O52": [3.61, 5.63, 1.48], "O53": [4.42, 1.04, 9.72], "O55": [6.53, 7.81, 8.06], "O57": [0.75, 9.98, -0.13], "O58": [2.51, 9.43, 6.54], "O60": [9.92, 3.0, 8.25], "O61": [13.6, 7.16, 5.84], "O63": [10.83, 1.3, 2.48], "O65": [8.0, 2.2, 6.39], "O66": [0.55, 2.48, 0.66], "O68": [2.94, 11.31, 9.65], "Te69": [7.4, 4.3, 1.83], "Te70": [1.67, 5.65, 7.28], "Te72": [4.58, 9.61, 6.08], "Te73": [6.79, 0.8, 5.84], "Te76": [0.47, 11.71, -0.6], "Te77": [10.98, 6.32, 4.21], "Te78": [8.19, 4.74, 5.55], "Te79": [9.85, 10.54, 4.03], "Te80": [10.64, 10.97, 7.68], "Te82": [5.24, 6.34, 7.69], "Te83": [7.89, 8.86, 5.95], "Te85": [3.22, 9.36, 9.13], "Te87": [2.27, 3.02, 0.08], "Te88": [5.88, 3.53, 9.95], "Te89": [9.29, 2.86, 10.16], "Te90": [4.56, 3.02, 7.18], "Te91": [8.91, 1.41, 2.52], "Te92": [9.98, 2.09, 6.65], "Te93": [3.82, 7.27, 0.43], "Te99": [0.42, 2.37, 2.69], "Te100": [1.05, 8.65, 5.67], "Te101": [2.93, 0.67, 8.67], "C103": [0.92, 2.68, 5.63]}}, {"charge": "−2", "unpaired_electrons": 0, "carriers": "some trapped elsewhere in the film", "lowest_of_the_charges_tried_at_fermi_levels": "unknown, as one charge has no reliable energy", "formation_energy_in_r2scan_ev": 4.68, "bonds_of_the_added_C": "O at 1.24, O at 1.28, O at 1.32 Å", "shortest_new_or_shortened_unbridged_contacts_between_the_films_cations": ["Te88–Te90 at 2.80 Å", "Te90–Te101 at 3.20 Å"], "trapped_pairs": [{"what": "a pair of electrons", "mainly_on": [{"atom": "Te90", "share": 0.28, "from_the_added_atom_angstrom": 3.6, "bonds": "O at 2.17, O at 2.23, Te at 2.80, Te at 3.20 Å"}, {"atom": "Te88", "share": 0.15, "from_the_added_atom_angstrom": 6.1, "bonds": "O at 2.03, O at 2.44, Te at 2.80 Å"}, {"atom": "O7", "share": 0.14, "from_the_added_atom_angstrom": 7.7, "bonds": "Te at 1.80, Te at 2.44 Å"}]}, {"what": "a pair of electrons", "mainly_on": [{"atom": "Te90", "share": 0.41, "from_the_added_atom_angstrom": 3.6, "bonds": "O at 2.17, O at 2.23, Te at 2.80, Te at 3.20 Å"}, {"atom": "Te88", "share": 0.13, "from_the_added_atom_angstrom": 6.1, "bonds": "O at 2.03, O at 2.44, Te at 2.80 Å"}]}, {"what": "a pair of electrons", "mainly_on": [{"atom": "Te88", "share": 0.45, "from_the_added_atom_angstrom": 6.1, "bonds": "O at 2.03, O at 2.44, Te at 2.80 Å"}, {"atom": "Te90", "share": 0.13, "from_the_added_atom_angstrom": 3.6, "bonds": "O at 2.17, O at 2.23, Te at 2.80, Te at 3.20 Å"}]}], "other_minima": [{"uncorrected_energy_over_this_in_hse06_ev": 0.12, "unpaired_electrons": 0}], "unpaired_electrons_tried_in_either_method": [0, 2], "starts": {"HSE06": 2, "r²SCAN": 32}, "largest_force_ev_per_angstrom": 0.022, "relaxed_positions_of_atoms_that_moved_over_0.15_angstrom": {"O1": [0.35, 1.5, 4.67], "O2": [4.56, 9.0, 10.45], "O3": [10.47, 4.17, 10.43], "O5": [2.45, 4.92, 7.52], "O6": [0.46, 11.39, 8.8], "O7": [6.13, 4.44, 11.62], "O8": [8.91, 2.79, 3.71], "O9": [9.19, 12.28, 4.01], "O11": [7.43, 5.19, 7.18], "O12": [10.94, 8.04, 4.46], "O13": [8.08, 9.43, 9.49], "O15": [11.44, 6.41, 6.89], "O16": [8.66, 3.31, 0.97], "O17": [9.23, 0.38, 8.03], "O18": [0.32, 2.32, 6.71], "O19": [8.33, 6.01, 0.91], "O20": [7.21, 1.52, 10.47], "O21": [9.34, 10.47, 6.06], "O22": [9.1, 6.25, 5.26], "O23": [3.95, 7.64, 8.0], "O24": [5.18, 1.53, 7.08], "O25": [9.92, -0.07, -0.01], "O26": [1.7, 9.23, 3.78], "O27": [10.65, 7.63, 0.9], "O28": [4.41, 11.38, 5.27], "O29": [8.3, 9.38, 4.16], "O31": [1.95, 1.72, 9.77], "O32": [3.02, 8.45, 1.52], "O33": [5.3, 5.61, 9.25], "O34": [1.7, 1.0, 2.49], "O35": [4.65, 4.01, 3.3], "O36": [8.18, 4.08, 9.65], "O37": [-0.36, -1.03, 6.33], "O38": [5.49, 12.32, 0.48], "O42": [8.96, 6.83, 9.59], "O43": [6.61, 10.17, 6.3], "O44": [9.74, 3.92, 6.05], "O45": [1.28, 3.47, 5.06], "O46": [11.55, 6.22, 9.63], "O47": [5.99, 2.29, 4.6], "O50": [3.83, 11.33, 2.42], "O51": [4.56, 10.3, 7.89], "O52": [3.63, 5.68, 1.49], "O53": [4.63, 1.1, 9.67], "O54": [6.35, 12.17, 3.07], "O55": [6.68, 7.68, 8.07], "O56": [3.43, 1.5, 4.48], "O57": [0.84, 9.91, -0.2], "O58": [2.54, 9.77, 6.36], "O60": [9.94, 2.81, 8.37], "O61": [13.66, 7.53, 5.88], "O62": [10.18, 5.82, 2.87], "O63": [10.75, 1.28, 2.36], "O66": [0.58, 2.47, 0.65], "O67": [7.86, 11.37, 0.35], "O68": [3.13, 11.29, 9.76], "Te69": [7.21, 4.41, 1.69], "Te70": [1.4, 6.42, 7.53], "Te71": [4.94, 2.11, 2.98], "Te72": [4.6, 9.7, 6.01], "Te73": [6.49, 1.02, 5.91], "Te74": [9.38, 10.24, 0.16], "Te75": [0.23, 5.55, 0.01], "Te76": [0.53, 11.67, -0.57], "Te77": [10.95, 6.2, 4.66], "Te78": [8.05, 4.59, 5.56], "Te79": [9.87, 10.5, 4.12], "Te80": [10.72, 11.04, 7.7], "Te81": [9.17, 7.27, 1.99], "Te82": [5.39, 6.43, 7.54], "Te83": [7.92, 8.85, 6.05], "Te84": [2.88, 12.14, 3.91], "Te85": [3.36, 9.38, 9.1], "Te86": [9.75, 5.19, 8.94], "Te87": [2.38, 2.94, 0.13], "Te88": [5.18, 3.61, 9.53], "Te89": [9.14, 2.61, 10.37], "Te90": [3.81, 3.28, 7.12], "Te91": [8.84, 1.37, 2.6], "Te92": [9.92, 2.01, 6.71], "Te94": [7.41, 7.82, 10.08], "Te96": [1.14, 8.16, 1.82], "Te97": [6.72, 12.07, 10.25], "Te98": [5.63, 10.89, 1.96], "Te99": [0.34, 2.32, 2.64], "Te100": [1.13, 8.87, 5.49], "Te101": [3.08, 0.61, 8.74], "Te102": [3.05, 5.15, 3.21], "C103": [0.69, 2.48, 5.5]}}, {"charge": "−3", "unpaired_electrons": 1, "carriers": "some trapped elsewhere in the film", "lowest_of_the_charges_tried_at_fermi_levels": "unknown, as one charge has no reliable energy", "formation_energy_in_r2scan_ev": 6.98, "correction_included_in_hse06_ev": 0.8, "bonds_of_the_added_C": "O at 1.24, O at 1.29, O at 1.32 Å", "shortest_new_or_shortened_unbridged_contacts_between_the_films_cations": ["Te88–Te90 at 2.77 Å"], "atoms_with_most_spin": [{"atom": "Te70", "spin": 0.6, "from_the_added_atom_angstrom": 4.0, "bonds": "O at 1.88, O at 2.07, O at 2.29 Å"}, {"atom": "O15", "spin": 0.18, "from_the_added_atom_angstrom": 4.2, "bonds": "Te at 1.88, Te at 2.39 Å"}], "trapped_pairs": [{"what": "a pair of electrons", "mainly_on": [{"atom": "Te90", "share": 0.22, "from_the_added_atom_angstrom": 3.7, "bonds": "O at 2.04, O at 2.40, Te at 2.77 Å"}, {"atom": "Te88", "share": 0.17, "from_the_added_atom_angstrom": 6.0, "bonds": "O at 2.05, O at 2.44, Te at 2.77 Å"}, {"atom": "O7", "share": 0.14, "from_the_added_atom_angstrom": 7.6, "bonds": "Te at 1.80, Te at 2.44 Å"}]}, {"what": "a pair of electrons", "mainly_on": [{"atom": "Te90", "share": 0.36, "from_the_added_atom_angstrom": 3.7, "bonds": "O at 2.04, O at 2.40, Te at 2.77 Å"}, {"atom": "O5", "share": 0.12, "from_the_added_atom_angstrom": 4.0, "bonds": "Te at 2.00, Te at 2.04 Å"}, {"atom": "Te88", "share": 0.11, "from_the_added_atom_angstrom": 6.0, "bonds": "O at 2.05, O at 2.44, Te at 2.77 Å"}]}, {"what": "a pair of electrons", "mainly_on": [{"atom": "Te88", "share": 0.39, "from_the_added_atom_angstrom": 6.0, "bonds": "O at 2.05, O at 2.44, Te at 2.77 Å"}, {"atom": "Te90", "share": 0.16, "from_the_added_atom_angstrom": 3.7, "bonds": "O at 2.04, O at 2.40, Te at 2.77 Å"}]}], "other_minima": [{"uncorrected_energy_over_this_in_hse06_ev": 0.15, "unpaired_electrons": 1}], "unpaired_electrons_tried_in_either_method": [1], "starts": {"HSE06": 2, "r²SCAN": 35}, "largest_force_ev_per_angstrom": 0.031, "relaxed_positions_of_atoms_that_moved_over_0.15_angstrom": {"O1": [0.56, 1.71, 4.7], "O2": [4.41, 9.01, 10.49], "O3": [10.4, 4.25, 10.31], "O5": [3.36, 5.14, 7.4], "O6": [0.47, 11.36, 8.79], "O7": [6.07, 4.44, 11.69], "O8": [8.86, 2.85, 3.66], "O9": [9.27, 12.32, 3.97], "O11": [7.83, 5.07, 7.23], "O13": [8.05, 9.41, 9.51], "O15": [11.04, 6.77, 6.79], "O16": [8.66, 3.34, 0.95], "O17": [9.31, 0.4, 8.0], "O18": [0.39, 2.3, 6.81], "O19": [8.27, 6.0, 0.85], "O20": [7.27, 1.46, 10.52], "O21": [9.32, 10.5, 6.04], "O22": [9.01, 6.1, 4.95], "O23": [3.7, 7.62, 8.16], "O24": [5.39, 1.23, 7.14], "O25": [9.88, -0.09, -0.04], "O27": [10.57, 7.66, 0.78], "O28": [4.27, 11.32, 5.3], "O29": [8.27, 9.44, 4.14], "O31": [2.0, 1.81, 9.66], "O32": [2.99, 8.41, 1.63], "O33": [5.36, 5.56, 9.22], "O34": [1.65, 1.01, 2.45], "O36": [8.09, 4.01, 9.6], "O37": [-0.33, -1.06, 6.32], "O38": [5.47, 12.33, 0.5], "O40": [9.79, 10.37, 2.05], "O41": [8.12, 8.67, 0.75], "O42": [8.7, 6.75, 9.38], "O43": [6.55, 10.2, 6.29], "O45": [1.37, 3.68, 5.36], "O46": [11.58, 6.44, 9.54], "O50": [3.77, 11.33, 2.43], "O51": [4.46, 10.28, 7.9], "O52": [3.56, 5.63, 1.54], "O53": [4.63, 1.13, 9.7], "O55": [6.44, 7.77, 8.08], "O57": [0.9, 9.99, -0.16], "O58": [2.49, 9.58, 6.39], "O60": [9.86, 2.86, 8.27], "O62": [10.29, 5.78, 2.69], "O63": [10.76, 1.38, 2.31], "O65": [7.91, 2.21, 6.4], "O66": [0.63, 2.6, 0.59], "O67": [7.81, 11.32, 0.39], "O68": [3.12, 11.37, 9.74], "Te69": [7.2, 4.42, 1.7], "Te70": [1.04, 6.15, 7.46], "Te72": [4.53, 9.66, 6.03], "Te74": [9.3, 10.14, 0.18], "Te76": [0.46, 11.71, -0.57], "Te78": [8.13, 4.44, 5.49], "Te79": [9.88, 10.5, 4.08], "Te80": [10.75, 11.02, 7.68], "Te81": [9.11, 7.28, 1.91], "Te82": [4.95, 6.35, 7.54], "Te84": [2.79, 12.18, 3.87], "Te85": [3.22, 9.41, 9.15], "Te86": [9.41, 5.12, 8.64], "Te87": [2.44, 3.03, -0.06], "Te88": [5.24, 3.55, 9.58], "Te89": [9.24, 2.69, 10.37], "Te90": [4.15, 3.3, 7.04], "Te91": [8.87, 1.41, 2.55], "Te92": [10.01, 1.95, 6.66], "Te94": [7.18, 7.82, 9.83], "Te97": [6.74, 12.05, 10.3], "Te98": [5.55, 10.86, 1.96], "Te99": [0.44, 2.46, 2.55], "Te100": [1.06, 8.71, 5.51], "Te101": [3.15, 0.62, 8.7], "Te102": [3.07, 5.13, 3.3], "C103": [0.81, 2.61, 5.63]}}, {"charge": "−4", "unpaired_electrons": 0, "carriers": "some trapped elsewhere in the film", "lowest_of_the_charges_tried_at_fermi_levels": "unknown, as one charge has no reliable energy", "formation_energy_in_r2scan_ev": 9.03, "bonds_of_the_added_C": "O at 1.15, O at 1.16 Å", "shortest_new_or_shortened_unbridged_contacts_between_the_films_cations": ["Te88–Te90 at 2.77 Å", "Te90–Te101 at 3.20 Å"], "trapped_pairs": [{"what": "a pair of electrons", "mainly_on": [{"atom": "Te90", "share": 0.35, "from_the_added_atom_angstrom": 3.3, "bonds": "O at 2.03, O at 2.44, Te at 2.77, Te at 3.20 Å"}, {"atom": "O5", "share": 0.12, "from_the_added_atom_angstrom": 3.3, "bonds": "Te at 1.95, Te at 2.03 Å"}]}, {"what": "a pair of electrons", "mainly_on": [{"atom": "Te88", "share": 0.4, "from_the_added_atom_angstrom": 5.3, "bonds": "O at 2.04, O at 2.41, Te at 2.77 Å"}]}, {"what": "a pair of electrons", "mainly_on": [{"atom": "Te70", "share": 0.46, "from_the_added_atom_angstrom": 4.1, "bonds": "O at 1.96, O at 2.13, O at 2.31 Å"}, {"atom": "O15", "share": 0.12, "from_the_added_atom_angstrom": 4.4, "bonds": "Te at 1.96, Te at 2.14 Å"}]}], "unpaired_electrons_tried_in_either_method": [0], "starts": {"HSE06": 2, "r²SCAN": 26}, "largest_force_ev_per_angstrom": 0.041, "relaxed_positions_of_atoms_that_moved_over_0.15_angstrom": {"O1": [0.49, 1.6, 4.16], "O3": [10.33, 4.32, 10.37], "O5": [3.61, 5.0, 7.2], "O6": [0.61, 11.65, 8.55], "O7": [6.1, 4.4, 11.76], "O8": [8.92, 2.74, 3.64], "O9": [9.31, 12.25, 3.99], "O11": [7.9, 5.15, 7.27], "O13": [8.24, 9.32, 9.58], "O14": [1.99, 4.53, 10.38], "O15": [11.02, 7.02, 6.78], "O16": [8.63, 3.26, 0.94], "O17": [9.26, 0.51, 7.81], "O18": [1.25, 1.78, 6.8], "O19": [8.31, 5.9, 1.01], "O20": [7.43, 1.42, 10.56], "O21": [9.47, 10.4, 6.09], "O22": [9.04, 6.29, 5.09], "O23": [3.85, 7.62, 7.87], "O24": [5.53, 0.98, 7.22], "O25": [10.0, -0.26, -0.43], "O26": [1.71, 9.19, 3.71], "O27": [10.61, 7.59, 0.88], "O28": [4.77, 11.38, 5.43], "O29": [8.32, 9.42, 4.2], "O30": [6.51, 2.47, 2.18], "O31": [2.18, 1.88, 9.51], "O33": [5.4, 5.58, 9.2], "O34": [1.54, 1.05, 2.02], "O35": [4.55, 3.86, 3.41], "O36": [8.17, 3.82, 9.41], "O37": [-0.31, -0.95, 6.18], "O38": [5.59, 12.3, 0.47], "O40": [9.81, 10.32, 2.07], "O41": [8.11, 8.57, 0.76], "O42": [8.68, 6.59, 9.56], "O43": [6.77, 10.11, 6.48], "O44": [10.02, 4.02, 5.79], "O45": [1.48, 3.8, 5.71], "O46": [11.53, 6.52, 9.58], "O47": [5.69, 1.84, 4.68], "O49": [1.95, 3.69, 2.44], "O50": [3.64, 11.34, 2.29], "O51": [4.54, 10.39, 8.02], "O52": [3.52, 5.54, 1.52], "O53": [4.79, 1.15, 9.74], "O56": [3.17, 1.42, 4.34], "O57": [1.25, 10.11, -0.64], "O58": [2.68, 9.9, 6.16], "O60": [10.28, 2.91, 8.19], "O61": [13.57, 7.54, 5.79], "O62": [10.31, 5.77, 2.88], "O63": [10.62, 1.29, 2.04], "O65": [8.08, 2.52, 6.4], "O66": [0.6, 2.69, 0.35], "O67": [7.94, 11.27, 0.37], "O68": [3.18, 11.52, 9.76], "Te69": [7.21, 4.34, 1.79], "Te70": [1.06, 6.63, 7.59], "Te71": [4.82, 1.98, 2.98], "Te72": [4.67, 9.64, 6.28], "Te73": [6.07, 0.19, 5.63], "Te74": [9.29, 9.94, 0.17], "Te76": [0.52, 11.87, -0.84], "Te77": [10.92, 6.32, 4.76], "Te78": [8.18, 4.42, 5.57], "Te79": [9.96, 10.43, 4.06], "Te80": [10.77, 11.14, 7.55], "Te81": [9.21, 7.15, 2.08], "Te82": [5.04, 6.29, 7.43], "Te83": [8.0, 8.74, 6.06], "Te84": [2.3, 12.4, 3.56], "Te86": [9.51, 5.1, 8.66], "Te87": [2.42, 3.08, -0.17], "Te88": [5.32, 3.59, 9.63], "Te89": [9.28, 2.65, 10.4], "Te90": [4.53, 3.2, 7.01], "Te91": [8.79, 1.28, 2.58], "Te92": [9.9, 2.03, 6.58], "Te94": [7.22, 7.77, 9.83], "Te97": [6.88, 12.01, 10.31], "Te99": [0.2, 2.45, 2.39], "Te100": [1.21, 8.88, 5.5], "Te101": [3.4, 0.66, 8.6], "Te102": [2.99, 5.08, 3.29], "C103": [1.39, 2.78, 6.23]}}]}